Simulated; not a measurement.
{"formula": "AuInS", "space_group": "P2_1/c", "property": "point defect", "of": {"defect": "Au on In's site"}, "method": {"name": "r²SCAN supercell at one k-point, searched from several starting structures in PBEsol, corrected for its size, and set against HSE06's band edges", "program": "VASP 6.6.1, with our DFT code for the band edges and the permittivity, and pydefect 0.10.1 for the correction"}, "notes": ["Charges from +2 to −2 were calculated, in a supercell of 48 atoms whose images lie 9.9 Å apart. There, at one mean-value k-point, away from Γ, VASP relaxed 21 defect structures with PBEsol, and then, with r²SCAN, the best at each charge that the defect held. A relaxation stops, often at its first step in the second functional, once it is predicted to gain under 4 meV more in the first or 8 meV in the second, and that gain is counted. One that runs out of steps may have up to 50 meV left. The size correction (after Kumagai and Oba) uses a static permittivity of 12 to 25 by axis.", "Each charge's spin was chosen at a k-point that splits degenerate levels, and in PBEsol unless another came close there, so a higher one may be the true one. An electron that might trap itself beside it wasn't sought. Only the nearest neighbours are listed, so longer bonds may be left out.", "The remaining notes are on the crystal's structure and ground state.", "The gap in r²SCAN is typically 20 to 30% too narrow, by our tests."], "caution": "Some of these results are doubtful; see the notes after them.", "values": {"stable_charges": null, "transition_levels": null, "formation_energy_with_fermi_level_at_valence_band_top_eV": null, "formation_energy_with_fermi_level_in_mid_gap_eV": null}, "structure": {"cell": {"a": 6.608, "b": 6.419, "c": 7.206, "beta": 114.58}, "sites": [["Au", "4e", 0.2342, 0.2417, 0.2561], ["In", "4e", 0.3674, 0.6139, 0.1963], ["S", "4e", 0.1397, 0.6263, 0.8017]], "relaxed_in": "r²SCAN", "starting_structure": "a calculated one from the Alexandria database"}, "ground_state": {"method": "r²SCAN", "program": "our DFT code", "energy_above_hull_meV_per_atom": 42, "magnetic_order": "none"}, "notes_on_the_results": {"notes": ["The band edges are HSE06's, by our DFT code, 1.4 eV apart. Aligned by the mean electrostatic potential, HSE06's valence-band top lies 0.21 eV below r²SCAN's, and its conduction-band bottom 0.05 eV above r²SCAN's, whose gap is 1.13 eV with the supercell's settings. These values leave out spin–orbit coupling, which hardly changes the ground state's gap. Unless it is said below, a deep level stays put while those edges move, so its depth changes by that edge's shift.", "The defect's levels aren't settled, since not every starting structure settled in the search for a distortion that traps a hole there.", "What follows is what came out all the same, and none of it is settled. As the Fermi level rises through the gap, the defect's charge goes from +2 to +1, then 0, then −1, then −2. (+2/+1) lies 0.15 eV above the valence-band top and 1.23 eV below the conduction-band bottom. (+1/0) lies 0.22 eV above the valence-band top and 1.16 eV below the conduction-band bottom. (0/−1) lies 0.43 eV above the valence-band top and 0.95 eV below the conduction-band bottom. (−1/−2) lies 0.64 eV above the valence-band top and 0.74 eV below the conduction-band bottom. At a charge of +2, +1, 0 and −1 the hole has a wide orbital made of the band's own states, so that hole's energy is counted from the valence-band top, and moves with it from r²SCAN to HSE06.", "At a charge of 0, it has 2 S at 2.60 to 2.64 Å, 2 Au at 2.62 to 2.73 Å and 1 In at 3.09 Å, where In had 2 S at 2.56 to 2.61 Å and 2 Au at 2.64 Å, and lies 0.4 Å off the site. At a charge of −1, with one unpaired electron and 42% of the atoms' spin on two Au and one S, it has 2 S at 2.61 to 2.83 Å, 2 Au at 2.63 to 2.70 Å and 1 In at 3.07 Å, where In had 2 S at 2.56 to 2.61 Å and 2 Au at 2.64 Å, and lies 0.4 Å off the site. At a charge of +1, with one unpaired electron and 61% of the atoms' spin on three Au, three S and one In, it has 2 S at 2.34 Å and 1 Au at 2.85 Å, where In had 2 S at 2.56 to 2.61 Å and 2 Au at 2.64 Å (of which 1 Au is now 2.87 Å away), and lies 0.7 Å off the site. At a charge of +2, it has 2 S at 2.33 Å, where In had 2 S at 2.56 to 2.61 Å and 2 Au at 2.64 Å (of which 2 Au are now 2.85 to 2.92 Å away), and lies 0.7 Å off the site. At a charge of −2, it has 2 S at 2.61 to 3.04 Å, 2 Au at 2.65 Å and 1 In at 3.15 Å, where In had 2 S at 2.56 to 2.61 Å and 2 Au at 2.64 Å, and lies 0.5 Å off the site.", "Formation energy, not settled: 2.44 eV with the Fermi level in mid-gap (2.37 eV at the valence-band top and 1.05 eV at the conduction-band bottom), under the conditions of growth that favour the defect most, with chemical potentials, counted from the elements at 0 K, of 0.00 eV for Au and −0.56 eV for In, in equilibrium with solid AuIn from our own calculations and solid Au₁₀In₃ from the Materials Project. These energies put the crystal 42 meV per atom above its competing phases of other formulas, so it is taken as level with them, which narrows the chemical potentials' range or fixes them.", "At a charge of −1 the defect can capture an electron from the conduction-band bottom, which frees 0.74 eV. Its luminescence isn't settled, since its levels aren't, so these numbers are only for information. The atoms then move, by 4.4 amu^½ Å in mass-weighted distance, and give 0.17 eV to phonons, so the emission peaks at 0.58 eV. Of that relaxation, 0.06 eV is the correction for the cell's size, mostly for the ions' polarisation beyond it. The motion and its forces are only those within the cell. By the forces that set off that motion, the phonons' mean energy is 20 meV, and so the Huang–Rhys factor is 8.3. That makes the band 0.13 eV wide at half its height in the cold, and 0.22 eV at 300 K. The two states' parabolas cross 0.50 eV up, which is the classical barrier to capture without light. Any error in HSE06's gap passes into these energies.", "Where Au has a partly filled d or f shell, its levels are less sure, since r²SCAN misplaces such a shell. That near the valence-band top, and at so high a charge, (+2/+1) may not lie in the gap at all, given the error of the correction for the cell's size. Not every starting structure settled in the search for a distortion that traps a hole at a charge of 0, so a lower state at a charge of +1 may have been missed."], "on_the_method": {"known_error": "This sort of defect wasn't checked systematically, but donors' levels deeper than 0.1 eV were 0.4 eV from measured ones on average, and anion vacancies' 0.6 eV; formation energies were 0.5 eV off for Schottky and Frenkel pairs, nearly all in halides, and a like calculation of neutral oxygen vacancies was 0.8 eV off."}}, "run_times": {"this_property": ["Our DFT code, r²SCAN single point (12 atoms, 36 k-points): 12 s on 4 vCPUs (Intel Xeon).", "Our DFT code, HSE06 single point with band energies (12 atoms, 64 k-points, bands at 7 k-points): 3.3 min on 16 vCPUs (AMD EPYC).", "Our DFT code, r²SCAN single point with band energies (12 atoms, 80 k-points, bands at 4 k-points): 20 s on 4 vCPUs (Intel Xeon).", "Our DFT code, r²SCAN DFPT Γ-point phonons, permittivity and Born charges with their ground state (12 atoms, 90 k-points, 7×7×7 k-mesh for the density and further k-points of its own for the field's response): 2.1 min on 16 vCPUs (AMD EPYC).", "pydefect, finite-size charge corrections, 25 runs: 1 to 3 s each on 4 vCPUs (AMD EPYC), summing to 47 s.", "Its runs, timed or not, include those on the perfect crystal, and any on an element, but not those behind its hull of competing phases."]}}